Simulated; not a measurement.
{"formula": "C12H15N3S2", "space_group": "Cc", "property": "band gap", "method": {"name": "HSE06, without phonons or spin–orbit coupling, but for the values that name the coupling", "program": "dft", "known_error": ""}, "notes": ["Coordinates of k are in the reciprocal axes of the conventional cell."], "structure": {"cell": {"a": 11.293, "b": 11.776, "c": 9.676, "beta": 108.08}, "sites": [["C", "4a", 0, 0.0062, 0], ["C", "4a", 0.002, 0.4217, 0.4792], ["C", "4a", 0.0162, 0.3628, 0.6097], ["C", "4a", 0.051, 0.0904, 0.1234], ["C", "4a", 0.0919, 0.3766, 0.421], ["C", "4a", 0.1563, 0.2931, 0.5196], ["C", "4a", 0.1623, 0.2178, 0.7673], ["C", "4a", 0.2243, 0.2918, 0.8992], ["C", "4a", 0.2574, 0.2736, 0.3648], ["C", "4a", 0.3351, 0.3589, 0.8851], ["C", "4a", 0.3676, 0.0261, 0.1205], ["C", "4a", 0.3906, 0.437, 0.0145], ["H", "4a", 0.0739, 0.0516, 0.4919], ["H", "4a", 0.0863, 0.0475, 0.2286], ["H", "4a", 0.0881, 0.1668, 0.7864], ["H", "4a", 0.1274, 0.1403, 0.108], ["H", "4a", 0.1546, 0.3494, 0.918], ["H", "4a", 0.2301, 0.1601, 0.7459], ["H", "4a", 0.2546, 0.2357, 0.994], ["H", "4a", 0.3063, 0.4103, 0.7857], ["H", "4a", 0.3234, 0.2405, 0.3141], ["H", "4a", 0.297, 0.0123, 0.6591], ["H", "4a", 0.3182, 0.4949, 0.0264], ["H", "4a", 0.4066, 0.3002, 0.8728], ["H", "4a", 0.4199, 0.3864, 0.1147], ["H", "4a", 0.469, 0.448, 0.3962], ["H", "4a", 0.4788, 0.35, 0.6305], ["N", "4a", 0.1101, 0.2838, 0.635], ["N", "4a", 0.248, 0.2357, 0.4884], ["N", "4a", 0.4406, 0.109, 0.1883], ["S", "4a", 0.1532, 0.3799, 0.2795], ["S", "4a", 0.388, 0.0218, 0.4605]], "relaxed_in": "r²SCAN+rVV10", "starting_structure": "a measured one from the Crystallography Open Database"}, "values": {"band_gap_eV": 3.83, "gap_type": "indirect, but nearly direct", "valence_top_at": "zone-boundary point k = (0.5, 0.5, −0.5)", "conduction_bottom_at": "zone-boundary point k = (0.5, 0.5, 0)", "least_direct_gap_eV": 3.85, "least_direct_gap_at": "zone-boundary point k = (0.5, 0.5, 0)", "band_gap_with_spin_orbit_eV": 3.83}, "ground_state": {"method": "r²SCAN+rVV10", "program": "dft", "energy_above_hull_meV_per_atom": 192, "band_gap_eV": 3.15, "magnetic_order": "none"}, "notes_on_the_results": {"notes": ["Spin–orbit coupling doesn't change the gap in r²SCAN on this structure, and so is taken not to change HSE06's."]}, "run_times": {"this_property": ["HSE06 single point with band energies (64 atoms, 12 k-points, bands at 3 k-points): 62 s on 16 vCPUs (Intel Xeon).", "r²SCAN single point, 2 runs (64 atoms): 13 s (18 k-points) and 15 s (75 k-points) on 16 vCPUs.", "r²SCAN single point with band energies, 3 runs (64 atoms, 18 k-points): from 25 s (bands at 15 k-points) to 53 s (bands at 59 k-points) on 16 vCPUs (Intel Xeon), summing to 2.2 min.", "r²SCAN+SOC single point with band energies (64 atoms, 18 k-points, with a search for the band edges over many further k-points): 3.9 min on 16 vCPUs (Intel Xeon).", "Together these used 2.0 vCPU-hours.", "Of these, the runs added for a study of the band edges with spin–orbit coupling (methods run: r²SCAN, r²SCAN+SOC) used 1.7 vCPU-hours.", "A calculation may also rest on runs that weren't added for it."]}}